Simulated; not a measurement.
{"formula": "VNi2Pt2", "space_group": "C2/m", "property": "electric field gradients and quadrupole couplings", "method": {"name": "r²SCAN", "program": "our DFT code", "known_error": "These runs use our DFT code's usual PAW data, as the ground state did."}, "notes": ["The gradients are for atoms at rest. Vzz is the tensor's principal value of largest size. A coupling is the size of eQVzz/h, for the isotope's tabulated quadrupole moment Q (Stone, IAEA, INDC(NDS)-0833, 2021).", "Spin–orbit coupling is left out, which can move the gradients at and beside Pt. In our tests it moved some heavy elements' by next to nothing, and Bi's in Bi₂Se₃ by over half.", "We haven't compared a gradient at Pt with measurement, so the known error doesn't cover it.", "The gradients are those of the magnetic state, whose order, uneven filling of the orbitals or slight distortion can give a site a gradient or an asymmetry that the structure's symmetry forbids. Where it makes a site's atoms differ, the largest is given. An NQR line leaves out the hyperfine field of that order, which would split it."], "caution": "Some of these results are doubtful; see the notes after them.", "values": {"sites": {"V": {"Vzz_1e21_V_per_m2": 1.92, "asymmetry": 0.1, "isotope": "51V", "quadrupole_coupling_size_MHz": 2.41, "highest_NQR_line_MHz": 0.516}, "Ni": {"Vzz_1e21_V_per_m2": -1.76, "asymmetry": 0.85, "isotope": "61Ni", "quadrupole_coupling_size_MHz": 6.89, "highest_NQR_line_MHz": 3.84}, "Pt": {"Vzz_1e21_V_per_m2": -10.1, "asymmetry": 0.16, "Vzz_axis": "at 36° to its shortest bond (to Ni)"}}}, "structure": {"cell": {"a": 8.368, "b": 3.678, "c": 5.855, "beta": 134.2}, "sites": [["V", "2a", 0, 0, 0], ["Ni", "4i", 0.2021, 0, 0.8136], ["Pt", "4i", 0.4076, 0, 0.6149]], "relaxed_in": "r²SCAN", "starting_structure": "a calculated one from the Alexandria database"}, "ground_state": {"method": "r²SCAN", "program": "our DFT code", "energy_above_hull_meV_per_atom": 68, "magnetic_order": "ferrimagnetic"}, "notes_on_the_results": {"notes": ["By Löwdin's projections in our DFT code, Pt's d orbitals hold 8.94 electrons, and dxy + dx²−y² − (dxz + dyz)/2 − dz² is −0.02, with z along the axis of Vzz. These counts move charge from anions to cations, so they compare only between sites with like neighbours, and to about 0.03 electron. A positive imbalance makes Vzz more positive, but uneven p orbitals, which aren't counted, often outweigh it.", "The gradient at Pt is what is left of large parts that cancel.", "The gradient at Ni is less sure than the known error says. In our repeats of gradients over 0.3 × 10²¹ V/m² that passed our other checks, our DFT code's and VASP's sizes differed by over a quarter at 17 of 48 sites of Ni, against 4% of the sites of most other elements.", "At V and Ni, a coarser mesh of k-points may change the gradient by up to a quarter, or by 0.04 × 10²¹ V/m² where it is small.", "Where the asymmetry is near 1, Vzz's sign and axis say little.", "The remaining notes are on the crystal's structure and ground state.", "DFT often gives a metal weak moments that the real one lacks, so this one's may not be real."]}, "run_times": {"this_property": ["Our DFT code, r²SCAN single point with electric field gradients (5 atoms, 6,000 k-points, spin-polarised): 73 s on 16 vCPUs (Intel Xeon).", "Our DFT code, r²SCAN single point with electric field gradients on a coarser k-mesh as a check (5 atoms, 2,916 k-points, spin-polarised): 1.8 min on 16 vCPUs (Intel Xeon).", "Our DFT code, r²SCAN single point (5 atoms, 1,296 k-points, spin-polarised): 42 s on 16 vCPUs (AMD EPYC).", "Together these used 59 vCPU-minutes."]}}